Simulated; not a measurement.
{"formula": "Pb2Cd3(SeO3)4I2", "space_group": "P2/c", "property": "electric field gradients and quadrupole couplings", "method": {"name": "r²SCAN", "program": "dft", "known_error": "In our tests on 74 crystals, 83 quadrupole couplings of various elements lay typically 10% from the measured ones, and within 25% four times in five, though small ones can be far off."}, "notes": ["The gradients are for atoms at rest. Vzz is the tensor's principal value of largest size. A coupling is the size of eQVzz/h, for the isotope's tabulated quadrupole moment Q (Stone, IAEA, INDC(NDS)-0833, 2021). A site's number counts its element's sites in the structure's order.", "Spin–orbit coupling is left out, which can move the gradients at and beside Pb and I. In our tests it moved some heavy elements' by next to nothing, and Bi's in Bi₂Se₃ by over half.", "We haven't compared a gradient at Pb with measurement, so the known error doesn't cover it.", "The remaining notes are on the crystal's structure and ground state.", "The gap in r²SCAN is typically 20 to 30% too narrow, by our tests.", "With spin–orbit coupling a gap in r²SCAN is usually too narrow, so it needn't be nearer the real one than the gap without."], "caution": "The crystal's structure or ground state is in some doubt; see the notes after the results.", "structure": {"cell": {"a": 11.211, "b": 5.42, "c": 16.746, "beta": 118.21}, "sites": [["Pb", "4g", 0.2942, 0.25, 0.0048], ["Cd", "2e", 0, 0.8143, 0.25], ["Cd", "4g", 0.0065, 0.2877, 0.0919], ["Se", "4g", 0.2026, 0.2394, 0.629], ["Se", "4g", 0.2303, 0.2477, 0.3454], ["I", "4g", 0.491, 0.2413, 0.8954], ["O", "4g", 0.0738, 0.317, 0.6507], ["O", "4g", 0.1483, 0.0265, 0.0676], ["O", "4g", 0.1368, 0.1561, 0.2372], ["O", "4g", 0.1566, 0.0455, 0.3908], ["O", "4g", 0.1561, 0.4486, 0.5408], ["O", "4g", 0.1558, 0.4886, 0.8567]], "relaxed_in": "r²SCAN", "starting_structure": "a calculated one from the Materials Project"}, "values": {"sites": {"Pb": {"Vzz_1e21_V_per_m2": -9.65, "asymmetry": 0.44}, "Cd1": {"Vzz_1e21_V_per_m2": -6.08, "asymmetry": 0.48}, "Cd2": {"Vzz_1e21_V_per_m2": -4.9, "asymmetry": 0.23}, "Se1": {"Vzz_1e21_V_per_m2": -35.4, "asymmetry": 0.14}, "Se2": {"Vzz_1e21_V_per_m2": -35.1, "asymmetry": 0.13}, "I": {"Vzz_1e21_V_per_m2": -6.69, "asymmetry": 0.69, "Vzz_axis": "at 68° to its shortest bond (to Pb)", "isotope": "127I", "quadrupole_coupling_size_MHz": 111, "highest_NQR_line_MHz": 31.0}, "O1": {"Vzz_1e21_V_per_m2": 13.8, "asymmetry": 0.37, "isotope": "17O", "quadrupole_coupling_size_MHz": 8.53, "highest_NQR_line_MHz": 2.5}, "O2": {"Vzz_1e21_V_per_m2": 13.3, "asymmetry": 0.41, "isotope": "17O", "quadrupole_coupling_size_MHz": 8.22, "highest_NQR_line_MHz": 2.39}, "O3": {"Vzz_1e21_V_per_m2": 14.2, "asymmetry": 0.27, "isotope": "17O", "quadrupole_coupling_size_MHz": 8.81, "highest_NQR_line_MHz": 2.6}, "O4": {"Vzz_1e21_V_per_m2": 12.6, "asymmetry": 0.27, "isotope": "17O", "quadrupole_coupling_size_MHz": 7.77, "highest_NQR_line_MHz": 2.3}, "O5": {"Vzz_1e21_V_per_m2": 13.2, "asymmetry": 0.27, "isotope": "17O", "quadrupole_coupling_size_MHz": 8.19, "highest_NQR_line_MHz": 2.42}, "O6": {"Vzz_1e21_V_per_m2": 12.9, "asymmetry": 0.3, "isotope": "17O", "quadrupole_coupling_size_MHz": 8.0, "highest_NQR_line_MHz": 2.36}}}, "ground_state": {"method": "r²SCAN", "program": "dft", "energy_above_hull_meV_per_atom": 0, "magnetic_order": "none"}, "notes_on_the_results": {"notes": ["By Löwdin's projections, I's p orbital along the axis of Vzz holds 1.88 electrons, and the two across it 1.81 each on average. These counts move charge from anions to cations, so they compare only between sites with like neighbours, and to about 0.03 electron. In our tests an imbalance of under 0.2 electron followed the gradient poorly.", "The remaining notes are on the crystal's structure and ground state.", "The ground state's band edges weren't searched for again with spin–orbit coupling, so its gap with that may be too wide."]}, "run_times": {"this_property": ["r²SCAN single point with electric field gradients (46 atoms, 48 k-points): 70 s on 16 vCPUs (Intel Xeon).", "r²SCAN single point (46 atoms, 48 k-points): 1.7 min on 16 vCPUs (Intel Xeon).", "Together these used 46 vCPU-minutes."]}}